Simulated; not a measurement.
{"formula": "Ga3Al11", "space_group": "Immm", "property": "electric field gradients and quadrupole couplings", "method": {"name": "r²SCAN", "program": "dft", "known_error": "In our tests on 74 crystals, 83 quadrupole couplings of various elements lay typically 10% from the measured ones, and within 25% four times in five, though small ones can be far off."}, "notes": ["The gradients are for atoms at rest. Vzz is the tensor's principal value of largest size. A coupling is the size of eQVzz/h, for the isotope's tabulated quadrupole moment Q (Stone, IAEA, INDC(NDS)-0833, 2021). A site's number counts its element's sites in the structure's order."], "caution": "Some of these results are doubtful; see the notes after them.", "structure": {"cell": {"a": 3.803, "b": 11.081, "c": 11.757}, "sites": [["Ga", "2a", 0, 0, 0], ["Ga", "4i", 0, 0, 0.3089], ["Al", "2d", 0.5, 0, 0.5], ["Al", "4h", 0, 0.1707, 0.5], ["Al", "8l", 0, 0.3035, 0.1665], ["Al", "8l", 0, 0.3776, 0.3792]], "relaxed_in": "r²SCAN", "starting_structure": "a calculated one from the Alexandria database"}, "values": {"sites": {"Ga1": {"Vzz_1e21_V_per_m2": -3.82, "asymmetry": 0.22, "isotope": "69Ga", "quadrupole_coupling_size_MHz": 15.8, "highest_NQR_line_MHz": 7.96}, "Ga2": {"Vzz_1e21_V_per_m2": 3.24, "asymmetry": 0.44, "isotope": "69Ga", "quadrupole_coupling_size_MHz": 13.4, "highest_NQR_line_MHz": 6.9}, "Al1": {"Vzz_1e21_V_per_m2": 1.14, "asymmetry": 0.19, "Vzz_axis": "along c", "isotope": "27Al", "quadrupole_coupling_size_MHz": 4.05, "highest_NQR_line_MHz": 1.21}, "Al2": {"Vzz_1e21_V_per_m2": 0.22, "asymmetry": 0.68, "Vzz_axis": "along c", "isotope": "27Al", "quadrupole_coupling_size_MHz": 0.783, "highest_NQR_line_MHz": 0.219}, "Al3": {"Vzz_1e21_V_per_m2": -1.25, "asymmetry": 0.51, "Vzz_axis": "towards a neighbouring Al", "isotope": "27Al", "quadrupole_coupling_size_MHz": 4.45, "highest_NQR_line_MHz": 1.27}, "Al4": {"Vzz_1e21_V_per_m2": -1.32, "asymmetry": 0.77, "Vzz_axis": "at 37° to its shortest bond (to Al)", "isotope": "27Al", "quadrupole_coupling_size_MHz": 4.68, "highest_NQR_line_MHz": 1.28}}}, "ground_state": {"method": "r²SCAN", "program": "dft", "energy_above_hull_meV_per_atom": 145, "magnetic_order": "none"}, "notes_on_the_results": {"notes": ["At Al1, a coarser mesh of k-points changes the gradient by 5%.", "At Al2, a coarser mesh of k-points changes the gradient by 25%.", "By Löwdin's projections, Al1's p orbital along the axis of Vzz holds 0.65 electrons, and the two across it 0.69 each on average; Al3's p orbital along the axis of Vzz holds 0.69 electrons, and the two across it 0.64 each on average; Al4's p orbital along the axis of Vzz holds 0.71 electrons, and the two across it 0.66 each on average. These counts move charge from anions to cations, so they compare only between sites with like neighbours, and to about 0.03 electron. In our tests an imbalance of under 0.2 electron followed the gradient poorly.", "At Ga1 and Ga2, a coarser mesh of k-points may change the gradient by up to a quarter, or by 0.04 × 10²¹ V/m² where it is small."]}, "run_times": {"this_property": ["r²SCAN single point with electric field gradients, 2 runs (14 atoms): 3 s (375 k-points) and 8 s (768 k-points) on 16 vCPUs (AMD EPYC).", "r²SCAN single point (14 atoms, 375 k-points): 6 s on 16 vCPUs (AMD EPYC).", "Together these used 4.5 vCPU-minutes."]}}